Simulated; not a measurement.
{"formula": "Ba3In2Sn9", "space_group": "Immm", "property": "plasma frequency and Fermi velocity", "method": {"name": "r²SCAN", "program": "The DFT code and BoltzTraP2 26.3.1", "known_error": "In our tests on 28 metals, its plasma frequencies missed the measured ones by 13% in the median and were mostly too high, most of all in the magnets Fe and FeSn, at 1.7 and 2.6 times the measured."}, "notes": ["BoltzTraP2 interpolated the bands from 1491 irreducible k-points. The sums over the Fermi surface are at 300 K, without spin–orbit coupling. The plasma frequency is Drude's, unscreened. All electrons are taken to have one mean free path λ, which isn't calculated. Correlations that make electrons heavier are left out.", "The remaining notes are on the crystal's structure and ground state.", "r²SCAN puts grey tin, the reference for Sn, about 0.1 eV per atom too far below white tin, the metal (against the real difference in Mehl et al., arXiv:2010.07168). So a metal's formation energy can be about 0.1 eV too high for each Sn atom, as our fit to measured intermetallics also finds, with a wide scatter. That changes its energy above the hull only where elemental Sn is a competing phase."], "values": {"plasma_frequency_eV": 3.55, "rms_fermi_velocity_1e5_m_per_s": 6.28, "resistivity_times_mean_free_path_1e-16_ohm_m2": 27.0, "lowest_plasma_frequency_eV": 2.64, "highest_plasma_frequency_eV": 4.52, "resistivity_times_mean_free_path_along_best_axis_1e-16_ohm_m2": 17.5, "resistivity_times_mean_free_path_along_worst_axis_1e-16_ohm_m2": 43.8}, "structure": {"cell": {"a": 5.27, "b": 11.645, "c": 14.571}, "sites": [["Ba", "2a", 0, 0, 0], ["Ba", "4i", 0, 0, 0.3071], ["In", "4h", 0, 0.1857, 0.5], ["Sn", "2d", 0.5, 0, 0.5], ["Sn", "8l", 0, 0.2755, 0.15], ["Sn", "8l", 0, 0.3603, 0.3473]], "relaxed_in": "r²SCAN", "starting_structure": "a calculated one from the Alexandria database"}, "ground_state": {"method": "r²SCAN", "program": "dft", "energy_above_hull_meV_per_atom": 95, "magnetic_order": "none"}, "notes_on_the_results": {"notes": ["The plasma frequency is 4.52 eV along a, 3.23 along c and 2.64 along b, with a root mean square of 3.55. On their own k-mesh, these sums have 0.39 states per eV and atom at the Fermi level.", "The resistivity times λ is 17.5 × 10⁻¹⁶ Ω m² along a, 31.8 along c and 43.8 along b, with a harmonic mean of 27.0."]}, "run_times": {"this_property": ["r²SCAN single point with band energies, 9 runs (14 atoms, 135 k-points): from 22 s (bands at 98 k-points) to 2.5 min (bands at 320 k-points) on 16 vCPUs, summing to 9.7 min.", "BoltzTraP2, band interpolation and Boltzmann transport, 5 runs (14 atoms, 9 bands): from 4 s (37 irreducible k-points) to 16 s (1,491 irreducible k-points) on 4 vCPUs (AMD EPYC), summing to 39 s.", "Together these used 2.6 vCPU-hours."]}}